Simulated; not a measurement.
{"formula": "La3Rh3Ga8", "space_group": "C2/m", "property": "electric field gradients and quadrupole couplings", "method": {"name": "r²SCAN", "program": "dft", "known_error": "In our tests on 74 crystals, 83 quadrupole couplings of various elements lay typically 10% from the measured ones, and within 25% four times in five, though small ones can be far off."}, "notes": ["The gradients are for atoms at rest. Vzz is the tensor's principal value of largest size. A coupling is the size of eQVzz/h, for the isotope's tabulated quadrupole moment Q (Stone, IAEA, INDC(NDS)-0833, 2021). A site's number counts its element's sites in the structure's order."], "caution": "Some of these results are doubtful; see the notes after them.", "values": {"sites": {"La1": {"Vzz_1e21_V_per_m2": 11.4, "asymmetry": 0.64, "isotope": "139La", "quadrupole_coupling_size_MHz": 56.6, "highest_NQR_line_MHz": 11.6}, "La2": {"Vzz_1e21_V_per_m2": 3.93, "asymmetry": 0.58, "isotope": "139La", "quadrupole_coupling_size_MHz": 19.6, "highest_NQR_line_MHz": 4.04}, "Rh1": {"Vzz_1e21_V_per_m2": 4.36, "asymmetry": 0.28}, "Rh2": {"Vzz_1e21_V_per_m2": -6.72, "asymmetry": 0.26}, "Ga1": {"Vzz_1e21_V_per_m2": -8.0, "asymmetry": 0.2, "Vzz_axis": "at 19° to its shortest bond (to Rh)", "isotope": "69Ga", "quadrupole_coupling_size_MHz": 33.1, "highest_NQR_line_MHz": 16.6}, "Ga2": {"Vzz_1e21_V_per_m2": 5.46, "asymmetry": 0.24, "Vzz_axis": "at 76° to its shortest bond (to Rh)", "isotope": "69Ga", "quadrupole_coupling_size_MHz": 22.6, "highest_NQR_line_MHz": 11.4}, "Ga3": {"Vzz_1e21_V_per_m2": 5.37, "asymmetry": 0.74, "Vzz_axis": "at 85° to its shortest bond (to Rh)", "isotope": "69Ga", "quadrupole_coupling_size_MHz": 22.2, "highest_NQR_line_MHz": 12.1}, "Ga4": {"Vzz_1e21_V_per_m2": -4.21, "asymmetry": 0.95, "Vzz_axis": "at 13° to its shortest bond (to Rh)", "isotope": "69Ga", "quadrupole_coupling_size_MHz": 17.4, "highest_NQR_line_MHz": 9.92}}}, "structure": {"cell": {"a": 16.06, "b": 4.467, "c": 8.839, "beta": 121.91}, "sites": [["La", "2a", 0, 0, 0], ["La", "4i", 0.2892, 0, 0.3102], ["Rh", "2c", 0, 0, 0.5], ["Rh", "4i", 0.3299, 0, 0.9957], ["Ga", "4i", 0.1298, 0, 0.4173], ["Ga", "4i", 0.143, 0, 0.8485], ["Ga", "4i", 0.3522, 0, 0.7328], ["Ga", "4i", 0.4887, 0, 0.3148]], "relaxed_in": "r²SCAN", "starting_structure": "a calculated one from the Alexandria database"}, "ground_state": {"method": "r²SCAN", "program": "dft", "energy_above_hull_meV_per_atom": 77, "magnetic_order": "none"}, "notes_on_the_results": {"notes": ["By Löwdin's projections, Ga1's p orbital along the axis of Vzz holds 0.79 electrons, and the two across it 0.64 each on average; Ga2's p orbital along the axis of Vzz holds 0.63 electrons, and the two across it 0.73 each on average; Ga3's p orbital along the axis of Vzz holds 0.67 electrons, and the two across it 0.75 each on average. These counts move charge from anions to cations, so they compare only between sites with like neighbours, and to about 0.03 electron. In our tests an imbalance of under 0.2 electron followed the gradient poorly.", "At La1, La2, Rh1 and Rh2, a coarser mesh of k-points may change the gradient by up to a quarter, or by 0.04 × 10²¹ V/m² where it is small.", "Where the asymmetry is near 1, Vzz's sign and axis say little."]}, "run_times": {"this_property": ["r²SCAN single point with electric field gradients, 2 runs (14 atoms): 9 s (324 k-points) and 39 s (784 k-points) on 16 vCPUs.", "r²SCAN single point (14 atoms, 324 k-points): 37 s on 16 vCPUs (Intel Xeon).", "Together these used 23 vCPU-minutes."]}}